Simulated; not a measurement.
{"formula": "YNi2Al2", "space_group": "I4/mmm", "property": "optical response and colour of a metal", "method": {"name": "r²SCAN", "program": "dft", "known_error": "In our tests on 21 metals, its reflectance near 633 nm missed the measured one by 4 percentage points in the median, but by 19 to 28 in copper, TiN and AuAl₂, and in an earlier test by 38 in VN."}, "notes": ["The spectrum is that of independent particles, without local fields or spin–orbit coupling. The free electrons' damping isn't calculated, but taken as 0.1 eV. The transitions between bands are smeared by 0.1 eV, and their lifetimes, which would smooth peaks and dips, are left out.", "A reflectance is a flat surface's at normal incidence, and the colour is that of its mirror reflection in daylight. They and ε are means over polarisations. The film is free-standing and has that mean ε, and the sunlight is AM1.5G. The sphere is far smaller than the wavelength, and a value for a range is a mean over photon energy. The dip is the lowest clear local minimum from 390 to 750 nm, and its place is only rough.", "The lowest plasmon is taken as the first energy at which ε₁ rises through zero with an ε₂ under 2, or under 5 if that zero is sharp. The strongest peak of energy loss can lie far higher. Over 8 eV ε₁ often grazes zero, so the plasmon can be many eV wide, and another zero could have counted. Its energy hasn't been tested against measurement."], "values": {"unscreened_plasma_energy_of_free_electrons_eV": 5.92, "least_unscreened_plasma_energy_over_polarisations_eV": 4.6, "polarisation_of_plasmon_and_onset": "across c", "lowest_plasmon_eV": 15.11, "interband_onset_eV": null, "reflectance_percent": {"450 nm": 44, "550 nm": 59, "633 nm": 63, "650 nm": 63}, "permittivity_at_633_nm": {"ε1": -8.3, "ε2": 15}, "dip_in_reflectance": {"wavelength_nm": 450, "reflectance_percent": 44}, "interband_ε2": {"0.5 eV": 59, "0.75 eV": 46, "1 eV": 33, "1.25 eV": 19, "1.5 eV": 13, "2 eV": 14, "3 eV": 11, "5 eV": 6.5}, "plasmonic_quality_−ε1/ε2_at_633_nm": 0.56, "colour_CIELAB": {"L*": 81, "a*": -1, "b*": 13, "C*": 13}, "sunlight_absorbed_by_an_opaque_piece_percent": 33, "daylight_through_a_10_nm_film_percent": 33, "width_of_hyperbolic_range_eV": 0.0, "absorption_of_a_small_sphere_in_water_um2_per_um3": {"400 to 700 nm": 23, "700 to 1350 nm": 5.2}, "mean_interband_ε2_from_800_to_2500_nm": 32}, "structure": {"cell": {"a": 3.978, "c": 10.195}, "sites": [["Y", "2a", 0, 0, 0], ["Ni", "4e", 0, 0, 0.3856], ["Al", "4d", 0, 0.5, 0.25]], "relaxed_in": "r²SCAN", "starting_structure": "a calculated one from the Open Quantum Materials Database"}, "ground_state": {"method": "r²SCAN", "program": "dft", "energy_above_hull_meV_per_atom": 46, "magnetic_order": "none"}, "notes_on_the_results": {"notes": ["The free electrons' plasma energy is 5.92 eV (6.5 across c and 4.6 along c). The plasmon is given for light polarised across c, where the crystal conducts best. With the transitions between bands, the lowest plasmon lies at 15.11 eV, where that polarisation's ε₁ rises through zero and ε₂, with the free electrons' part, is 0.57.", "Up to 8 eV, the mean ε₂ of the transitions between bands has a local peak of 11 at 3.1 eV. For light polarised across c, the ε₂ of the transitions between bands is already over 1 at 0.3 eV, the lowest energy that is looked at, so no onset is given. A clear window, in which it stays under 1 just above the plasmon, is looked for only where the plasmon lies under 5 eV.", "At 633 nm, depending on the polarisation, it reflects 61% across c and 66% along c, a contrast of 6 points by the unrounded values.", "The absorption of a small sphere of it in water has no strong, clear peak between 0.5 and 5 eV, but rises to 69 μm² per μm³ by 5 eV. The sphere's plasmon needs ε₁ near −3.5 and a small ε₂.", "From 4.70 eV to 4.99 eV, ε₁ is negative for one polarisation and positive for another, and that is the widest of several such stretches. But to count as hyperbolic it has to be larger in size than ε₂ in both, and no such range is 0.05 eV wide. Within that stretch it comes nearest at 4.84 eV, where ε is −1.2 + 5.8i across c and 0.41 + 6.9i along c."]}, "run_times": {"this_property": ["r²SCAN single point with independent-particle optics (5 atoms, 864 k-points, 69 bands, k·p interpolation between the k-points): 50 s on 4 vCPUs (AMD EPYC)."]}}